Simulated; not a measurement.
{"formula": "Cs2NaCo(CN)6", "space_group": "P2_1/c", "property": "lattice thermal conductivity", "of": {"temperature_K": 600}, "method": {"name": "the phonons' Boltzmann equation with three-phonon, four-phonon and isotope scattering, and wave-like tunnelling between branches, on forces from r²SCAN", "program": "The DFT code, phono3py 4.13 and FourPhonon 1.3, with our own scripts for the force constants", "known_error": "In our tests near 300 K, some in PBEsol, crystals that were too anharmonic for this method or had imaginary modes came out at 0.3 to 4 times the measured value."}, "notes": ["The crystal is taken as perfectly ordered, and any mixing of its elements on one kind of site, as in a solid solution, would usually lower the conductivity, and greatly if their masses differ widely.", "Wavevectors q are in the reciprocal axes of the conventional cell.", "The remaining notes are on the crystal's structure and ground state.", "The gap in r²SCAN is typically 20 to 30% too narrow, by our tests.", "r²SCAN puts the magnetic metals Cr, Fe and Co too low in energy beside many of their compounds, so this crystal's energy above the hull may be too high."], "caution": "Some of these results are doubtful; see the notes after them.", "structure": {"cell": {"a": 7.474, "b": 7.702, "c": 13.078, "beta": 124.71}, "sites": [["Cs", "4e", 0.2366, 0.0492, 0.75], ["Na", "2a", 0, 0, 0], ["Co", "2d", 0.5, 0, 0.5], ["C", "4e", 0.2778, 0.1418, 0.479], ["C", "4e", 0.3338, 0.6976, 0.9757], ["C", "4e", 0.3737, 0.0084, 0.3288], ["N", "4e", 0.1388, 0.2295, 0.465], ["N", "4e", 0.2299, 0.6796, 0.4593], ["N", "4e", 0.2956, 0.0158, 0.2225]], "relaxed_in": "r²SCAN", "starting_structure": "a calculated one from the Materials Project"}, "values": {"conductivity_W_per_m_K": null}, "ground_state": {"method": "r²SCAN", "program": "dft", "energy_above_hull_meV_per_atom": 27, "magnetic_order": "none"}, "notes_on_the_results": {"notes": ["The conductivity isn't settled, since at 600 K the calculated widths of its phonons are on average 69.7% of their frequencies, counting none as over 100%, and we trust this perturbation theory only up to 8%. Without four-phonon scattering, whose calculated rates are unsure once they are so high, the mean width would be 10.7%. The fitted force constants give no imaginary phonon.", "The solution itself came to 1.20 W/(m K), as a mean over directions. That and the figures below may be far off, and count as no values. In our tests, crystals that were too anharmonic mostly came out at 0.4 to 0.9 times their measured conductivities, but CuI at 4 times. The force constants were fitted to the forces in 70 randomly displaced supercells, with Born charges found by perturbation theory with r²SCAN.", "By direction, the solution came to 1.18 W/(m K) along a, 1.20 along b and 1.20 along c.", "The heat capacity is 1.83 MJ/(m³ K). In displacements as large as classical thermal motion's, the cubic forces are 24% of the harmonic ones. The strongest bonds set that figure, which says little of a loosely held atom. Over all the modes, most of which carry little heat, the phonons' widths are on average 69.7% of their frequencies, and would be 10.7% without four-phonon scattering. Four-phonon collisions make 70% of the scattering of those that carry the heat.", "Half of the heat is carried by phonons below 24 cm⁻¹, and nine tenths below 101, in a spectrum that reaches 2211 and whose widest gap runs from 585 to 2175. Half is carried by free paths of over 1.6 nm, in modes that hold 0.42% of the heat capacity. Half is carried by phonons that are faster than 1.5 km/s, and half by those that live longer than 1.0 ps. These medians follow whichever modes still carry the heat, so more scattering can raise them.", "By frequency, in steps of 20 cm⁻¹ from zero, the shares of the heat are 31, 47, 3, 6, 4, 2, 1, 1, 1 and 3%, with 3% above 200. By branch, counted from the lowest at each wavevector, the first 6 carry 28, 26, 18, 2, 3 and 1%, and the other 90 together 23%.", "These are the 8 modes with the largest shares of the heat on this mesh of 147 wavevectors, each with its number of equivalent wavevectors, its frequency, speed and lifetime, and their joint share: branch 3 at q = (0, 1/7, 0), ×2, 20 cm⁻¹, 2.9 km/s, 1.9 ps, 5.4%; branch 2 at q = (0, 1/7, 0), ×2, 14 cm⁻¹, 2.1 km/s, 3.4 ps, 4.9%; branch 3 at q = (1/7, 0, 0), ×2, 24 cm⁻¹, 2.8 km/s, 1.3 ps, 4.8%; branch 3 at q = (1/7, 0, −1/3), ×2, 27 cm⁻¹, 2.5 km/s, 1.3 ps, 4.4%; branch 2 at q = (1/7, 1/7, 0), ×4, 18 cm⁻¹, 1.7 km/s, 1.6 ps, 3.4%; branch 2 at q = (1/7, 0, 0), ×2, 16 cm⁻¹, 1.9 km/s, 1.9 ps, 3.0%; branch 1 at q = (0, 1/7, 0), ×2, 11 cm⁻¹, 1.7 km/s, 2.7 ps, 2.8%; branch 1 at q = (0, 1/7, 1/3), ×4, 19 cm⁻¹, 1.6 km/s, 1.2 ps, 2.6%. The modes nearest Γ also stand for the longer waves that the mesh misses, so their shares, and those of the lowest frequencies, depend on the mesh. The four-phonon rates are sampled at random, so the lifetime and share of a mode that is scattered mostly that way can be far off.", "It would be 9% higher without four-phonon scattering, the same with one isotope of each element, and the same by relaxation times, which treat every collision as resisting the flow. Tunnelling between modes gives 97% of it, or 1.2 W/(m K), which is left out of the shares of the heat above. In grains of 100 nm, whose walls scatter every phonon, it is 1.20 W/(m K), or 100% as much. That includes 1.2 W/(m K) of tunnelling, which was calculated again with the walls' scattering added to the modes' widths. Of the heat in those grains, tunnelling aside, half is carried below 24 cm⁻¹ and nine tenths below 103, and the lowest three branches carry 71%. Tunnelling isn't calculated again for the mean values without four-phonon scattering and with one isotope of each element, but is held at 1.2 W/(m K).", "By the fitted force constants, the lowest optical mode at Γ is 33 cm⁻¹, with 81% of its kinetic energy on Cs; and the lowest mode of the waves that double the cell, at q = (0, 0, 1/2), is 21 cm⁻¹, moving the atoms mostly along a, with 61% of its kinetic energy on Cs, 14% on N and 12% on C. Under 40 cm⁻¹ the fit can be off by tens of cm⁻¹, and can hide a weak instability. A mode can be low because its atoms are heavy, so these shares needn't show which atom is held most loosely.", "At 600 K its phonons are strongly damped. Heat then also shifts their frequencies, which is left out, and can change the value by a third or more. The widths and the four-phonon share may be too high, and the conductivity too low, since the crystal has stiff bonds, with phonons up to 2211 cm⁻¹, and where such bonds swing, as in a molecular ion, this method can overstate four-phonon scattering.", "A separate calculation of its harmonic spectrum, by frozen waves, found no imaginary mode at its own wavevectors."]}, "run_times": {"this_property": ["Drawing of randomly displaced supercells: 4 s on 4 vCPUs (AMD EPYC).", "r²SCAN single point, 74 runs: from 7 s (128 atoms, 1 k-point) to 54 s (160 atoms, 4 k-points) on 16 vCPUs, summing to 25 min.", "r²SCAN DFPT permittivity and Born charges with their ground state (32 atoms, 18 k-points, further k-points of its own for the field's response): 30 s on 16 vCPUs (Intel Xeon).", "phono3py and FourPhonon, phonon Boltzmann transport with three-phonon scattering and randomly sampled four-phonon processes, after a fit of force constants to given forces (32 atoms, 147 three-phonon q-points): 9.7 min on 16 vCPUs (AMD EPYC).", "Together these used 9.5 vCPU-hours."]}}